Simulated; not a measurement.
{"formula": "Sc2CuGa9", "space_group": "P4/mmm", "property": "orbital make-up of the electronic states", "method": {"name": "r²SCAN, with Löwdin's projections of the states", "program": "our DFT code", "known_error": "In our tests on 61 crystals, our DFT code and VASP agreed within 0.05 eV on a centre and 1 point on a share nine times in ten, but another choice of orbitals often changes a share by 10 to 60% of itself, and typically moves a centre by 0.1 eV, or by 0.3 for an early metal's d and 0.7 for a metal's p."}, "notes": ["Our DFT code projects the states on free atoms' orbitals, made orthogonal by Löwdin's method, and our own script averages over energy, so counts and shares are approximate.", "A shell's centre is the mean energy of the middle 80% of its filled states, over all its element's atoms, and its marks are the means around their 10% and 90% points. Its count includes its share of the bonds, so a formally empty shell has one too.", "Energies are from the Fermi level, and states are counted down to −12 eV, or −17 for Sc 3d, Ga 4s and Ga 4p. A shell may have gaps between its marks, so its centre is a mean and needn't be a level. Weight in a distant band can pull a mark far out, and the centre too.", "Densities of states are of both spins, and are converged to about 5%, except beside narrow peaks and in dips. Those at the Fermi level are averaged over about 0.1 eV, so beside a steep edge they take in its tail.", "The rest of the states lies in shells that aren't named, such as most elements' outer s, or in no orbital, as between the atoms. Most metals' empty p shells aren't projected on, so their neighbours' counts and shares take in part of that weight.", "The d shell of Sc is wide enough to take in part of the neighbours' states, so its weight in the filled states and at the Fermi level can be too high."], "structure": {"cell": {"a": 4.052, "c": 12.011}, "sites": [["Sc", "2g", 0, 0, 0.3272], ["Cu", "1a", 0, 0, 0], ["Ga", "1c", 0.5, 0.5, 0], ["Ga", "2e", 0, 0.5, 0.5], ["Ga", "2h", 0.5, 0.5, 0.3373], ["Ga", "4i", 0, 0.5, 0.1514]], "relaxed_in": "r²SCAN", "starting_structure": "a calculated one from the Alexandria database"}, "values": {"filled_shells": {"Sc 3d": {"electrons_per_atom": 2.1, "centre_eV": -2.36, "lower_mark_eV": -6.3, "upper_mark_eV": -0.5}, "Cu 3d": {"electrons_per_atom": 9.7, "centre_eV": -3.68, "lower_mark_eV": -4.7, "upper_mark_eV": -2.6}, "Ga 4s": {"electrons_per_atom": 1.1, "centre_eV": -6.43, "lower_mark_eV": -10.5, "upper_mark_eV": -1.7}, "Ga 4p": {"electrons_per_atom": 2.1, "centre_eV": -4.28, "lower_mark_eV": -9.3, "upper_mark_eV": -1.0}}, "states_at_the_fermi_level_per_eV_per_atom": 0.32, "mean_states_per_eV_per_atom_in_ranges_from_the_fermi_level": {"−1.5 to 0 eV": 0.34, "−0.3 to 0 eV": 0.27, "0 to 0.3 eV": 0.39, "0 to 1.5 eV": 0.46}, "shares_at_the_fermi_level_percent": {"Ga 4p": 44, "Ga 4s": 24, "Sc 3d": 24, "Cu 3d": 3, "the rest": 5}, "states_at_the_fermi_level_per_eV_per_atom_of_its_element": {"Sc 3d": 0.46, "Cu 3d": 0.11, "Ga 4s": 0.1, "Ga 4p": 0.19}}, "ground_state": {"method": "r²SCAN", "program": "our DFT code", "energy_above_hull_meV_per_atom": 80, "magnetic_order": "none"}, "notes_on_the_results": {"notes": ["Within 1.5 eV of the Fermi level the density of states, per eV and atom and averaged over about 0.1 eV, is highest (0.57) at the upper end of that range. Within 1.5 eV of the Fermi level it is lowest (0.24) at −0.50 eV."]}, "run_times": {"this_property": ["Our DFT code, r²SCAN single point with density of states (12 atoms, 243 k-points, 1,536-point k-mesh for the density of states): 23 s on 16 vCPUs (AMD EPYC)."]}}